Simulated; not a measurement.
{"formula": "RbTlPbF4", "space_group": "I4mm", "property": "relaxed structure and formation energy", "method": {"name": "r²SCAN", "program": "dft", "known_error": "On oxides and halides in our tests, it missed measured formation enthalpies by 0.07 eV per atom and volumes by 1% on average. Its competing phases and elements may have used any of our builds. Put on one zero, their energies agreed within 0.13 meV per atom in nine of ten, but about one magnetic run in fifty ended in another state."}, "notes": ["A learned potential took the relaxation's first steps, and DFT finished it. No distortion of lower symmetry was looked for, except any that an order of spins or orbitals brings, so the crystal may be unstable against one.", "The values with spin–orbit coupling rest on a further run, with no atom moved. All the others leave it out. In our tests on four compounds of Pb, formation energies lay 0.12 eV per atom below measured enthalpies on average without the coupling, and 0.03 below with it.", "The hull is built from a list of measured and predicted phases of these elements, in the same method. Most of those were relaxed by a learned potential and then loosely by DFT, which in a few left the potential's cell as it was.", "Without spin–orbit coupling, which lowers free atoms of Tl, Pb, Bi and Po, the cohesive energy is too high.", "A label such as F1 counts that element's sites, in the structure's order.", "The formation energy is relative to bcc Rb, hcp Tl, fcc Pb and F₂ molecules.", "Our list of phases has no other structure of this formula, so none was compared.", "Without spin–orbit coupling, the gap in r²SCAN of a halide of Tl or Pb is typically about 10% too narrow.", "With spin–orbit coupling a gap in r²SCAN is usually too narrow, so it needn't be nearer the real one than the gap without."], "values": {"formation_energy_eV_per_atom": -2.402, "energy_above_hull_meV_per_atom": 69, "cohesive_energy_eV_per_atom": 3.71, "band_gap_eV": 3.77, "gap_is_direct": false, "least_direct_gap_eV": 3.82, "density_g_per_cm3": 6.61, "volume_Å3_per_atom": 20.57, "magnetic_order": "none", "formation_energy_with_spin_orbit_eV_per_atom": -2.332, "band_gap_with_spin_orbit_eV": 3.55, "least_direct_gap_with_spin_orbit_eV": 3.59, "dimensions_of_bonding": 3, "is_polar": true, "nearest_neighbours_Å": {"Tl–F": 2.25, "Pb–F": 2.3, "Rb–F": 2.85}, "neighbours": {"Rb": "9 F (1 at 2.85, 4 at 2.91 and 4 at 2.95 Å)", "Tl": "5 F (1 at 2.25 and 4 at 2.86 Å)", "Pb": "5 F (4 at 2.30 and 1 at 2.76 Å)", "F1": "1 Tl at 2.25 Å and 4 Rb at 2.95 Å", "F2": "1 Pb at 2.76 Å, 1 Rb at 2.85 Å and 4 Tl at 2.86 Å", "F3": "2 Pb at 2.30 Å (123° apart) and 2 Rb at 2.91 Å"}, "shortest_distances_of_other_pairs_Å": {"Tl–Pb": 3.88}, "lowest_mixture_of_other_formulas": [{"formula": "RbPbF3", "space_group": "Pnma", "share_of_atoms": 0.714, "formation_energy_eV_per_atom": -2.706, "structure_is_by_analogy": true}, {"formula": "TlF", "space_group": "Pbcm", "share_of_atoms": 0.286, "formation_energy_eV_per_atom": -1.882, "structure_is_from": "the Materials Project"}], "energy_above_that_mixture_meV_per_atom": 69}, "structure": {"cell": {"a": 4.044, "c": 17.61}, "sites": [["Rb", "2a", 0, 0, 0], ["Tl", "2a", 0, 0, 0.3305], ["Pb", "2a", 0, 0, 0.6814], ["F", "2a", 0, 0, 0.4581], ["F", "2a", 0, 0, 0.8381], ["F", "4b", 0, 0.5, 0.1189]], "relaxed_in": "r²SCAN", "before_relaxation": {"source": "a calculated one from the Alexandria database", "space_group": "I4mm", "cell": {"a": 4.317, "c": 17.022}, "sites": [["Rb", "2a", 0, 0, 0], ["Tl", "2a", 0, 0, 0.3274], ["Pb", "2a", 0, 0, 0.6737], ["F", "2a", 0, 0, 0.4617], ["F", "2a", 0, 0, 0.8241], ["F", "4b", 0, 0.5, 0.1182]]}}, "notes_on_the_results": {"notes": ["Through its 5 F, Tl shares edges with 4 Tl, and corners with 4 Tl (Tl–F–Tl 175°) and 4 Pb. Through its 5 F, Pb shares corners with 4 Tl and 4 Pb (Pb–F–Pb 123°). That count leaves out Rb.", "No moments survive from a start with parallel spins.", "The band gap is indirect, from the zone-boundary point k = (0.5, 0, 0.5) to a point near k = (0.4, 0, 1). At their nearest, the two edges' k-points lie 0.24 Å⁻¹ apart. The least direct gap lies at a point near k = (0.43, 0, 1). Here k is in the reciprocal axes of the conventional cell."]}, "run_times": {"relaxation_and_ground_state": ["The learned potential PET-MAD, first guess at the structure, which DFT may not use (7 atoms): 13 s on 4 vCPUs (Intel Xeon).", "r²SCAN single point, 2 runs (7 atoms): 8 s (75 k-points) and 10 s (64 k-points, spin-polarised) on 4 vCPUs (Intel Xeon).", "r²SCAN relaxation, 2 runs (7 atoms): 11 s (243 k-points, 2 steps) and 14 s (64 k-points, 8 steps) on 4 vCPUs (Intel Xeon).", "r²SCAN single point with band energies, 2 runs (7 atoms, 64 k-points): 9 s (bands at 24 k-points) and 13 s (bands at 56 k-points) on 4 vCPUs (Intel Xeon).", "r²SCAN+SOC single point with band energies (7 atoms, 75 k-points, bands at 11 k-points): 16 s on 4 vCPUs (Intel Xeon).", "r²SCAN+SOC single point with band energies (7 atoms, 75 k-points, with a search for the band edges over many further k-points): 7 s on 16 vCPUs (Intel Xeon).", "Together these used 8.1 vCPU-minutes."]}}